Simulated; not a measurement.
{"step": "Ru(chd)(CO)3* + O* → Ru(chd)(CO)2* + CO2*", "abbreviations": {"chd": "1,3-cyclohexadiene, C6H8"}, "face": "Ru(0001)", "about": "Part of a network of reactions for the thermal atomic layer deposition of Ru on itself. The slab was cut from the crystal at rev-vdW-DF2's lattice (a = 2.711, c = 4.276 Å), and is 6.4 Å thick, with its lowest 50% of atoms held. In rev-vdW-DF2's tests of this slab with Cl, CO and an adatom, a finer k-mesh than the energies' moved an energy of adsorption by up to 0.01 eV (0.5%), a wider cell (where the site was the same) by 0.01 eV (0.6%), and more held layers by 0.07 eV (3.3%), where the percentages are of those energies' mean size.", "method": "Plane-wave PAW DFT in our DFT code. rev-vdW-DF2 made the structures and vibrations, from starts that learned potentials proposed, and r²SCAN+rVV10, optB88-vdW and RPBE are single points on those structures. optB88-vdW is close kin to rev-vdW-DF2, so their agreement shows little, and RPBE has no dispersion, so it binds large fragments too weakly. A star marks what is adsorbed. Each fragment is alone in its cell on a clean face, where a film that grows is crowded and rough. Energies are electronic, with no zero-point energy unless they say so. The slab is Ru100, with its lowest 50 atoms held, in a cell of 1.59 nm² by 25 Å, with a dipole correction. Its k-mesh is 2×2 shifted for structures and 3×3 shifted for energies, which are extrapolated from a Gaussian smearing of 0.2 eV. Each energy had a search for lower electronic states. rev-vdW-DF2's also tested for a magnet, and the other methods have spin only where it found one. Wavenumbers are with the slab held still, so by the reduced mass the stretch of a bond to one of its atoms is too low, by up to about half where that atom is much the lighter. Reactants and products are each at their lowest found, and apart, from runs that aren't among those timed here. For a metal complex that any cycle doses, a whole silane, H2, O2, O3 and N2O, that is only among the forms in which it lands from the gas. Atoms count as bonded within 1.22 times the sum of their covalent radii plus 0.1 Å, and hollows of different stacking aren't told apart.", "search": "The learned potential PET-MAD began 36 scans and 80 guesses with the bonds half made, and refined the lowest. Another learned potential climbed from 32 copies of the lowest tops. DFT tried 3 of the lowest paths, and a lower one may exist. Moves between sites and conformers are taken to be faster than the step. One calculator jumped between all these structures, which is the likely cause of any warning on its trajectory's energy.", "known_errors": ["Against 15 barriers of small molecules on Ru, Rh, Ir and NiAl, derived from measurements (three are those of functionals that match molecular beams, one of them RPBE), the mean absolute error was 0.41 eV (46% of the mean size) in rev-vdW-DF2, 0.50 (55%) in r²SCAN+rVV10, 0.35 (39%) in optB88-vdW and 0.16 (18%) in RPBE. On average rev-vdW-DF2 put the 7 from the gas 0.56 eV (77%) too low, the 5 splittings on the surface 0.29 eV (31%) too low and the 3 recombinations 0.28 eV (22%) too high. In rev-vdW-DF2, 29 differences between them of over 0.2 eV (0.87 on average) were 58% off, and 86% had the right sign. So rev-vdW-DF2 missed our pass mark (0.2 eV and 25%, with differences under 50% off and 85% right in sign). RPBE met it. Trends between faces are barely tested. No measured case had a halogen, a precursor or a large ligand, or was on Mo or a silicide.", "In all 26 whole reactions that were checked against tabulated enthalpies (of metal halides, carbonyls and RuO₄), all four methods put the way from the gaseous precursor to the film too far uphill, by a mean 1.6 to 1.9 eV a molecule (47% to 57% of the mean size). Their spread doesn't show this error, and how it's shared among the steps is unknown.", "A random 162 steps were searched again on PET-MAD alone, about three times as hard and from another seed. In rev-vdW-DF2 its top was over 0.1 eV lower (about 14% of a typical barrier) in 24, and that much higher in 11. Only 10 of the lower ones were converged saddles that lead to the products, and those were at most 0.5 eV lower.", "As a test of the program alone, VASP made r²SCAN+rVV10 single points on the same structures for 1099 steps of smaller fragments without spin. Its barriers differed from our DFT code's by a mean 0.004 eV (0.6% of their mean size), and by at most 0.03."], "outcome": "On the lowest proposed path DFT couldn't converge this step's saddle, so the barrier is only an estimate, which may be too high or too low. The top is no stationary point: DFT relaxed it with its reacting coordinates held where PET-MAD's path was highest, and with springs on any other bond within the adsorbate that was about to part. ", "reaction_energy_eV": {"rev-vdW-DF2": 0.87, "r²SCAN+rVV10": 0.96, "optB88-vdW": 0.82, "RPBE": 0.73, "range": "0.23 eV, 27% of their mean size (0.14 eV without RPBE)", "signs": "agree"}, "in_rev-vdW-DF2": {"apart": {"Ru(chd)(CO)3*": "Ru to 3 Ru; C to 3 Ru (×3); O to 1 Ru (×3)", "O*": "O to 3 Ru", "Ru(chd)(CO)2*": "Ru to 3 Ru; C to 3 Ru (×2); O to 1 Ru (×2)", "CO2*": "O to 1 Ru (×2); C to 3 Ru"}, "at_the_top": {"bonds_to_the_slab_Å": {"Ru1–Ru(s)": [2.6, 2.7, 3.06], "C16–Ru(s)": [2.13, 2.21, 2.35], "O17–Ru(s)": [2.18], "C18–Ru(s)": [2.03], "C20–Ru(s)": [2.04, 2.31], "O22–Ru(s)": [2.01, 2.03, 2.1]}, "own_bonds_Å": {"Ru1–C2": 2.2, "Ru1–C4": 2.16, "C2–C4": 1.43, "Ru1–C6": 2.25, "C4–C6": 1.43, "C6–C8": 1.51, "C8–C11": 1.54, "Ru1–C14": 2.27, "C2–C14": 1.42, "C11–C14": 1.51, "Ru1–C16": 2.07, "C16–O17": 1.26, "Ru1–C18": 2.0, "C18–O19": 1.22, "C20–O21": 1.17}, "bader_charge_e": -1.74, "bader_charges_e": {"Ru1": 0.57, "C2": -0.08, "C4": -0.1, "C6": -0.12, "C8": 0.06, "C11": 0.06, "C14": -0.08, "C16": 0.34, "O17": -1.06, "C18": 0.58, "O19": -1.1, "C20": 0.88, "O21": -1.09, "O22": -0.84}, "work_function_eV": {"clean": 5.29, "with_it": 4.81}, "d_band_centre_of_the_bonded_atoms_when_clean_eV": -1.46, "largest_move_of_a_slab_atom_Å": 0.15}}, "notes": ["Whatever has over nine atoms other than H is in a wider cell than the rest. Each energy is taken against its own cell's clean slab."], "run_times": ["a search for a fragment's poses with the learned potential PET-MAD (121 atoms): 662 s on 16 vCPUs (AMD EPYC).", "a search for a step's saddles with the learned potential PET-MAD (122 atoms): 4,016 s on 16 vCPUs (AMD EPYC).", "rev-vdW-DF2 search for a saddle and its ends in our DFT code, with the learned potential PET-MAD choosing the steps (122 atoms): 21,395 s on 16 vCPUs (AMD EPYC).", "rev-vdW-DF2 relaxation of a slab in our DFT code (100 atoms): 82 s on 16 vCPUs (AMD EPYC).", "rev-vdW-DF2 single point on a slab in our DFT code, with a search for lower electronic states, 3 runs (100 to 122 atoms): 47 to 1,064 s each on 16 vCPUs (AMD EPYC).", "r²SCAN+rVV10 single point on a slab in our DFT code, with a search for lower electronic states, 2 runs (100 to 122 atoms): 266 to 383 s each on 16 vCPUs (AMD EPYC).", "optB88-vdW single point on a slab in our DFT code, with a search for lower electronic states, 2 runs (100 to 122 atoms): 78 to 175 s each on 16 vCPUs (AMD EPYC).", "RPBE single point on a slab in our DFT code, with a search for lower electronic states, 2 runs (100 to 122 atoms): 54 to 103 s each on 16 vCPUs (AMD EPYC).", "searches for saddles and their ends with a learned potential, and not DFT (122 atoms): 45 s on one shared H100.", "rev-vdW-DF2 force constants of an adsorbate by finite differences in our DFT code, 4 runs (122 atoms): 1,510 to 1,817 s each on 16 vCPUs (AMD EPYC)."]}